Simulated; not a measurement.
{"formula": "Cs3As5O9", "space_group": "P31m", "property": "orbital make-up of the electronic states", "method": {"name": "r²SCAN, with Löwdin's projections of the states", "program": "our DFT code", "known_error": "In our tests on 61 crystals, our DFT code and VASP agreed within 0.05 eV on a centre and 1 point on a share nine times in ten, but another choice of orbitals often changes a share by 10 to 60% of itself, and typically moves a centre by 0.1 eV, or by 0.3 for an early metal's d and 0.7 for a metal's p."}, "notes": ["Our DFT code projects the states on free atoms' orbitals, made orthogonal by Löwdin's method, and our own script averages over energy, so counts and shares are approximate.", "A shell's centre is the mean energy of the middle 80% of its filled states, over all its element's atoms, and its marks are the means around their 10% and 90% points. Its count includes its share of the bonds, so a formally empty shell has one too.", "What a shell has below the lowest energy that is counted, as in the 2s bands of N, O and F, is left out, so its count can be short.", "Energies are from the valence-band top, and states are counted down to −12 eV, or −17 for Cs 5p and As 4s. A shell may have gaps between its marks, so its centre is a mean and needn't be a level. Weight in a distant band can pull a mark far out, and the centre too.", "The shares of the highest filled and the lowest empty state are means over any states that are degenerate with them. Those within 0.3 eV can differ, since a flatter band nearby can outweigh that state.", "The empty d shell of Cs isn't projected on, so the other atoms' shares take in part of that weight.", "These states are calculated without spin–orbit coupling, which would split Cs 5p.", "The remaining notes are on the crystal's structure and ground state.", "The gap in r²SCAN is typically 20 to 30% too narrow, by our tests."], "caution": "Some of these results are doubtful; see the notes after them.", "values": {"filled_shells": {"Cs 5p": {"electrons_per_atom": 6.0, "centre_eV": -6.94, "lower_mark_eV": -7.1, "upper_mark_eV": -6.3}, "As 4s": {"electrons_per_atom": 1.3, "centre_eV": -6.96, "lower_mark_eV": -11.0, "upper_mark_eV": -0.5}, "As 4p": {"electrons_per_atom": 1.8, "centre_eV": -3.64, "lower_mark_eV": -6.6, "upper_mark_eV": -0.5}, "O 2p": {"electrons_per_atom": 5.0, "centre_eV": -2.89, "lower_mark_eV": -7.0, "upper_mark_eV": -0.8}}, "shares_within_0.3_eV_of_the_valence_band_top_percent": {"O 2p": 59, "As 4p": 21, "As 4s": 16, "the rest": 5}, "shares_within_0.3_eV_of_the_conduction_band_bottom_percent": {"As 4p": 45, "O 2p": 9, "As 4s": 3, "the rest": 43}, "shares_of_the_highest_filled_state_percent": {"O 2p": 61, "As 4p": 19, "As 4s": 16, "the rest": 4}, "shares_of_the_lowest_empty_state_percent": {"As 4p": 43, "O 2p": 8, "As 4s": 2, "the rest": 47}}, "structure": {"cell": {"a": 8.586, "c": 6.039}, "sites": [["Cs", "3c", 0.3703, 0, 0], ["As", "2b", "1/3", "2/3", 0.473], ["As", "3c", 0.7385, 0, 0.5046], ["O", "3c", 0.6822, 0, 0.2386], ["O", "6d", 0.1839, 0.7123, 0.629]], "relaxed_in": "r²SCAN", "starting_structure": "a measured one from the Crystallography Open Database"}, "ground_state": {"method": "r²SCAN", "program": "our DFT code", "energy_above_hull_meV_per_atom": 0, "magnetic_order": "none"}, "notes_on_the_results": {"notes": ["The highest energy at which Cs 5p holds most of the states is −6.64 eV, and the next band begins 0.95 eV above that.", "The rest of the states lies in shells that aren't named, such as most elements' outer s, or in no orbital, as between the atoms. At the conduction-band bottom it is so large that the named shells are a poor description. Most metals' empty p shells aren't projected on, so their neighbours' counts and shares take in part of that weight."]}, "run_times": {"this_property": ["Our DFT code, r²SCAN single point with density of states (17 atoms, 4×4×4 k-mesh, 576-point k-mesh for the density of states): 41 s on 16 vCPUs (AMD EPYC)."]}}